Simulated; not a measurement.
{"material": "amorphous SiO₂/largely crystalline HfO₂ with an oxide layer of 75% Mo and 25% V", "family": "dipole layers between amorphous silica and largely crystalline hafnia", "design": {"dopant": "V", "codopant": "Mo", "share": 75}, "added_cations_1e14_per_cm2": {"Mo": 5.44, "V": 1.81}, "method": "Learned potentials made this structure. NEP89 quenched the two films, and PET-MAD relaxed them, and then, with every mass set to 25 u, melted the middle of the stack at 5000 K, held it at 3200 K for 4.5 ps, cooled it to 1400 K in 9 ps and then to 100 K, and relaxed it. r²SCAN at 500 eV (PAW, Γ point, dipole correction) then relaxed it for up to 12 steps, towards 0.12 eV/Å. Atoms tagged 0 stayed where the potentials put them, and those tagged 2 moved as one body. The undoped stacks' and crystalline oxides' values were calculated beforehand in the DFT code, with the same PAW files. A threshold shift is the vacuum step of a blank, which is the same stack with a layer of HfO₂, less this stack's.", "check_against_measurements": "This method missed its check: for six elements, differences between mean shifts were 0.32 V off, where 0.25 was allowed and predicting no change gives 0.44. That supports a large change's direction, and not its size. The other quantities are unchecked. No measured shift was compared for Mo. No measured shift was compared for V.", "limits": "There is no silicon channel, gate metal or fixed charge, and the layer was put at the interface by hand. The potentials have no explicit long-range electrostatics. PET-MAD's energies favour large dipoles more than r²SCAN's do, so it probably exaggerates differences between layers. The slab's free faces can set its gap. The melt's height is fixed by an assumed volume for each oxide, which the added thickness mostly repeats.", "note": "This is one small glass. Its step scatters from glass to glass by 0.6 to 1.2 V, depending on the layer, so only the mean of many is a prediction. A state's shares are as the DFT code divides it among the atoms, and another division would give other shares.", "zero_of_the_shifts": "The blank only adds HfO₂ to HfO₂, which should shift nothing, yet its vacuum step lies 0.26 ± 0.05 V from that of the stack with no layer, for an unknown cause. So the zero of these shifts is unsure by about that much, and those from the blank were mostly more negative than the measured ones. This layer's mean shift is negative from the blank and positive from the stack with no layer, so the calculation doesn't show which way it moves a threshold.", "threshold_shift_of_all_cells_V": {"mean": -0.216, "standard_error": 0.086, "cells": 121, "mean_from_the_stack_with_no_layer": 0.033}, "r2SCAN": {"vacuum_step_hafnia_less_silica_eV": -1.973, "slab_gap_eV": 1.19, "highest_filled_state_shares": {"O": 0.95, "Si": 0.04, "Hf": 0.0, "V": 0.0, "Mo": 0.01}, "lowest_empty_state_shares": {"O": 0.23, "Si": 0.0, "Hf": 0.01, "V": 0.71, "Mo": 0.05}, "threshold_shift_V": 1.426, "largest_force_left_eV_per_angstrom": 0.103, "dopants": {"Mo": {"effective_coordination_number": 3.86, "oxygen_bond_angstrom": 1.78, "share_of_its_oxygens_on_Si": 0.27, "share_of_its_oxygens_on_Hf": 0.31}, "V": {"effective_coordination_number": 4.07, "oxygen_bond_angstrom": 1.749, "share_of_its_oxygens_on_Si": 0.11, "share_of_its_oxygens_on_Hf": 0.22}}, "Si_O_Si_bridges": 44, "oxygens_on_one_Si": 8, "O_O_bonds": 0}, "structure_from_the_learned_potentials": {"cell_angstrom": [10.5, 10.5, 31.0], "elements": "O O Si Si O O O O O Si O O O Si Si Si O O Si O Si O O Si O Si O Si O O O O O O O Si Si O Si O Si Si Si O O O Si Si O Si O O O O Si O O Si O O O O O O Si O O O O O Si O Hf O O O O Hf Hf Hf O O O O O Hf O Hf O Hf O O O O Hf Hf O O Hf O O O Hf Hf Hf O O O O Hf O O Hf O O Hf Hf O O O O O O O O Hf O Hf O O O O Hf O O O Hf Hf O Hf O O Hf O V Mo O O Mo O O O O O Mo O Mo O O O O Mo V Mo O O O O O O O O O O O", "tags": "0101110001010011111010110011101101100000001000010100000110111011010100112212122211112121211122221212111212221122211211221221111211121221222112121111111111111111111111111111111", "positions_angstrom": [[4.548, 9.423, 6.427], [9.116, 3.824, 9.681], [1.286, 8.733, 9.036], [1.598, 2.008, 10.06], [0.017, 9.705, 15.897], [4.502, 9.857, 9.612], [8.358, 1.677, 8.597], [8.595, 7.397, 7.891], [8.01, 4.345, 7.702], [5.024, 5.918, 10.261], [7.079, 8.586, 5.938], [0.463, 1.422, 11.03], [4.397, 6.359, 8.814], [4.321, 5.8, 7.318], [5.476, 8.795, 10.436], [3.206, 0.811, 14.058], [8.868, 8.943, 10.361], [8.388, 4.502, 11.963], [0.821, 7.352, 10.868], [0.946, 1.65, 8.579], [8.188, 7.784, 9.428], [2.76, 8.645, 8.349], [5.878, 1.428, 9.802], [2.851, 3.759, 14.349], [8.089, 6.135, 5.711], [7.242, 4.876, 6.358], [7.849, 8.464, 12.885], [4.298, 0.987, 9.615], [3.677, 2.382, 14.16], [6.336, 0.711, 5.455], [4.906, 7.354, 11.032], [4.041, 4.841, 10.963], [6.229, 2.314, 7.495], [5.686, 8.085, 14.54], [3.513, 4.952, 15.24], [0.662, 1.818, 6.968], [0.393, 9.435, 6.361], [3.767, 2.085, 8.429], [6.037, 2.273, 5.897], [2.039, 2.406, 6.393], [8.977, 3.139, 8.166], [6.831, 1.205, 8.495], [0.333, 0.878, 12.533], [0.237, 0.528, 6.062], [6.647, 10.227, 7.874], [4.456, 2.57, 5.756], [3.451, 2.866, 7.012], [9.134, 8.771, 12.008], [1.895, 8.942, 5.92], [2.48, 4.681, 11.341], [9.952, 2.892, 6.884], [6.951, 3.549, 5.386], [3.434, 4.455, 7.294], [9.718, 8.455, 5.768], [8.378, 7.651, 6.303], [2.986, 1.255, 10.538], [1.788, 3.604, 10.324], [3.227, 8.516, 6.775], [9.9, 10.092, 12.562], [1.758, 6.113, 11.233], [1.766, 0.753, 13.248], [3.613, 6.975, 6.447], [6.61, 8.148, 9.425], [6.453, 5.072, 10.171], [6.135, 9.835, 6.377], [8.586, 6.411, 10.196], [0.512, 7.299, 9.213], [10.224, 7.53, 12.031], [0.296, 9.447, 7.974], [5.799, 5.492, 6.751], [8.081, 4.916, 10.384], [1.498, 8.898, 10.648], [1.464, 0.14, 24.085], [5.299, 8.894, 23.606], [8.693, 5.399, 20.072], [0.096, 0.144, 25.558], [1.167, 5.54, 16.368], [9.301, 1.889, 25.185], [1.464, 7.14, 24.084], [9.301, 8.888, 25.188], [3.824, 3.626, 21.752], [8.936, 8.898, 19.907], [3.88, 0.07, 21.515], [3.53, 5.271, 19.942], [5.344, 7.143, 25.564], [7.722, 7.223, 20.306], [8.156, 0.139, 25.613], [4.936, 5.414, 21.437], [2.576, 1.89, 23.801], [10.201, 5.383, 21.524], [4.061, 10.134, 18.863], [0.28, 1.893, 16.724], [0.097, 7.142, 25.558], [8.156, 3.64, 25.612], [4.048, 8.888, 25.189], [6.713, 7.14, 24.09], [3.902, 7.337, 21.282], [0.049, 5.396, 23.6], [2.303, 0.246, 20.079], [7.824, 1.89, 23.802], [2.7, 7.663, 15.4], [8.708, 1.875, 19.977], [7.675, 3.62, 20.281], [1.464, 3.64, 24.084], [5.093, 8.937, 21.561], [8.155, 7.139, 25.614], [5.344, 0.142, 25.562], [7.825, 5.391, 23.801], [6.875, 5.077, 16.182], [4.898, 1.924, 21.555], [7.827, 8.889, 23.802], [5.345, 3.642, 25.564], [4.048, 5.389, 25.19], [1.074, 1.903, 20.005], [1.16, 3.647, 21.934], [4.049, 1.888, 25.191], [7.726, 0.048, 20.238], [6.395, 8.862, 20.107], [0.05, 8.894, 23.601], [5.298, 5.394, 23.606], [6.407, 7.062, 21.949], [0.096, 3.641, 25.556], [2.904, 3.641, 25.612], [1.469, 8.83, 20.164], [9.185, 0.096, 21.725], [10.22, 1.867, 21.502], [6.375, 3.706, 21.873], [6.713, 0.139, 24.09], [6.451, 0.211, 21.921], [9.126, 3.608, 21.766], [9.167, 7.202, 21.756], [2.904, 0.139, 25.612], [2.259, 6.917, 20.079], [0.049, 1.895, 23.599], [2.577, 8.89, 23.798], [1.194, 0.18, 21.917], [9.3, 5.39, 25.186], [6.712, 3.64, 24.09], [5.298, 1.895, 23.606], [2.321, 3.634, 20.222], [1.173, 7.031, 21.933], [2.903, 7.14, 25.611], [10.382, 8.888, 21.48], [2.576, 5.39, 23.799], [0.891, 3.718, 16.796], [6.32, 5.694, 17.775], [2.014, 3.604, 17.991], [7.963, 2.2, 16.335], [8.58, 3.322, 13.347], [2.359, 4.215, 12.878], [3.625, 1.972, 19.796], [0.986, 5.318, 19.956], [8.834, 4.224, 14.846], [2.489, 7.121, 18.066], [6.18, 9.392, 13.573], [7.208, 3.939, 18.218], [2.785, 6.353, 16.424], [6.002, 9.682, 11.645], [9.945, 2.106, 13.254], [2.668, 0.423, 15.591], [1.492, 3.358, 15.179], [1.104, 0.319, 16.535], [8.18, 3.719, 16.631], [5.16, 1.008, 18.486], [4.372, 10.359, 13.601], [7.004, 0.022, 14.522], [7.115, 2.541, 13.431], [1.524, 10.391, 18.184], [7.334, 7.074, 18.099], [6.126, 1.991, 19.954], [9.74, 4.077, 17.382], [6.767, 0.267, 18.288], [4.744, 1.846, 17.089], [4.689, 6.135, 17.34], [6.165, 5.502, 19.806]]}, "structure_after_r2SCAN": {"cell_angstrom": [10.5, 10.5, 31.0], "elements": "O O Si Si O O O O O Si O O O Si Si Si O O Si O Si O O Si O Si O Si O O O O O O O Si Si O Si O Si Si Si O O O Si Si O Si O O O O Si O O Si O O O O O O Si O O O O O Si O Hf O O O O Hf Hf Hf O O O O O Hf O Hf O Hf O O O O Hf Hf O O Hf O O O Hf Hf Hf O O O O Hf O O Hf O O Hf Hf O O O O O O O O Hf O Hf O O O O Hf O O O Hf Hf O Hf O O Hf O V Mo O O Mo O O O O O Mo O Mo O O O O Mo V Mo O O O O O O O O O O O", "tags": "0101110001010011111010110011101101100000001000010100000110111011010100112212122211112121211122221212111212221122211211221221111211121221222112121111111111111111111111111111111", "positions_angstrom": [[4.548, 9.423, 6.427], [9.093, 3.812, 9.693], [1.286, 8.733, 9.036], [1.594, 1.977, 10.061], [-0.103, 9.239, 15.682], [4.496, 9.863, 9.589], [8.358, 1.677, 8.597], [8.595, 7.397, 7.891], [8.01, 4.345, 7.702], [4.981, 5.903, 10.268], [7.079, 8.586, 5.938], [0.468, 1.31, 10.988], [4.397, 6.359, 8.814], [4.321, 5.8, 7.318], [5.448, 8.782, 10.412], [3.08, 0.55, 14.064], [8.824, 8.907, 10.347], [8.263, 4.423, 11.972], [0.817, 7.339, 10.869], [0.946, 1.65, 8.579], [8.148, 7.75, 9.417], [2.76, 8.645, 8.349], [5.88, 1.432, 9.807], [2.683, 3.493, 14.344], [8.089, 6.135, 5.711], [7.242, 4.876, 6.358], [7.776, 8.327, 12.842], [4.303, 0.994, 9.608], [3.53, 2.126, 14.192], [6.336, 0.711, 5.455], [4.875, 7.349, 11.029], [3.99, 4.837, 10.977], [6.229, 2.314, 7.495], [5.523, 7.749, 14.311], [3.293, 4.634, 15.331], [0.662, 1.818, 6.968], [0.393, 9.435, 6.361], [3.767, 2.085, 8.429], [6.037, 2.273, 5.897], [2.039, 2.406, 6.393], [8.977, 3.139, 8.166], [6.831, 1.205, 8.495], [0.263, 0.777, 12.479], [0.237, 0.528, 6.062], [6.647, 10.227, 7.874], [4.456, 2.57, 5.756], [3.451, 2.866, 7.012], [9.058, 8.699, 11.988], [1.895, 8.942, 5.92], [2.438, 4.636, 11.366], [9.952, 2.892, 6.884], [6.951, 3.549, 5.386], [3.434, 4.455, 7.294], [9.718, 8.455, 5.768], [8.378, 7.651, 6.303], [3.0, 1.261, 10.544], [1.74, 3.572, 10.342], [3.227, 8.516, 6.775], [9.75, 10.059, 12.545], [1.703, 6.066, 11.275], [1.653, 0.547, 13.238], [3.613, 6.975, 6.447], [6.573, 8.122, 9.4], [6.401, 5.047, 10.17], [6.135, 9.835, 6.377], [8.537, 6.379, 10.201], [0.512, 7.299, 9.213], [10.201, 7.513, 12.014], [0.296, 9.447, 7.974], [5.799, 5.492, 6.751], [8.028, 4.883, 10.386], [1.504, 8.879, 10.654], [1.043, -0.384, 24.126], [4.878, 8.37, 23.646], [8.316, 4.875, 20.128], [-0.325, -0.38, 25.598], [0.912, 5.121, 16.417], [8.88, 1.366, 25.226], [1.042, 6.616, 24.124], [8.88, 8.364, 25.228], [3.41, 3.094, 21.799], [8.558, 8.369, 19.953], [3.481, -0.469, 21.482], [3.142, 4.744, 19.999], [4.923, 6.619, 25.604], [7.344, 6.692, 20.36], [7.735, -0.384, 25.654], [4.545, 4.879, 21.483], [2.155, 1.366, 23.842], [9.81, 4.856, 21.561], [3.655, 9.683, 18.8], [0.043, 1.442, 16.438], [-0.324, 6.619, 25.599], [7.735, 3.117, 25.653], [3.628, 8.365, 25.229], [6.292, 6.616, 24.13], [3.515, 6.818, 21.327], [-0.372, 4.872, 23.641], [1.897, -0.275, 20.026], [7.403, 1.366, 23.842], [2.421, 7.316, 15.523], [8.303, 1.338, 20.033], [7.284, 3.093, 20.328], [1.043, 3.116, 24.125], [4.698, 8.418, 21.598], [7.734, 6.615, 25.655], [4.924, -0.382, 25.603], [7.404, 4.867, 23.841], [6.498, 4.596, 16.219], [4.484, 1.403, 21.592], [7.406, 8.366, 23.842], [4.924, 3.118, 25.605], [3.627, 4.866, 25.231], [0.677, 1.387, 20.038], [0.752, 3.128, 21.971], [3.628, 1.365, 25.231], [7.345, -0.5, 20.274], [6.008, 8.328, 20.146], [-0.372, 8.37, 23.642], [4.877, 4.871, 23.647], [6.008, 6.528, 21.99], [-0.325, 3.118, 25.597], [2.482, 3.117, 25.653], [1.067, 8.322, 20.175], [8.782, -0.437, 21.779], [9.82, 1.334, 21.538], [5.971, 3.189, 21.933], [6.292, -0.385, 24.131], [6.04, -0.304, 21.949], [8.723, 3.081, 21.809], [8.773, 6.682, 21.809], [2.483, -0.384, 25.653], [1.882, 6.402, 20.13], [-0.372, 1.371, 23.64], [2.156, 8.366, 23.838], [0.793, -0.342, 21.941], [8.879, 4.866, 25.227], [6.291, 3.117, 24.13], [4.876, 1.372, 23.647], [1.918, 3.116, 20.253], [0.774, 6.527, 21.975], [2.482, 6.616, 25.652], [10.0, 8.371, 21.516], [2.155, 4.866, 23.84], [0.612, 3.276, 16.724], [5.994, 5.182, 17.837], [1.651, 3.088, 17.989], [7.597, 1.755, 16.295], [8.425, 3.098, 13.222], [2.33, 4.076, 12.88], [3.232, 1.469, 19.811], [0.604, 4.805, 19.995], [8.44, 3.824, 14.838], [2.178, 6.699, 18.166], [6.061, 9.158, 13.541], [6.924, 3.449, 18.236], [2.511, 5.975, 16.507], [5.975, 9.652, 11.635], [9.926, 2.07, 13.148], [2.509, 0.08, 15.57], [1.283, 3.07, 15.098], [0.892, -0.128, 16.414], [7.842, 3.263, 16.598], [4.774, 0.565, 18.518], [4.242, 10.111, 13.58], [6.812, -0.347, 14.676], [7.086, 2.124, 13.077], [1.124, 9.965, 18.124], [7.023, 6.545, 18.173], [5.702, 1.561, 19.99], [9.456, 3.56, 17.287], [6.38, -0.195, 18.366], [4.455, 1.467, 17.133], [4.365, 5.7, 17.446], [5.788, 4.943, 19.852]]}, "run_times": ["melt and quench of 2 cells with the learned potential PET-MAD, 64 runs (175 atoms): 3,344 to 6,126 s each on 4 vCPUs (AMD EPYC, Intel Xeon).", "r²SCAN relaxation, 128 runs (175 atoms): 108 to 1,922 s each on 16 vCPUs (AMD EPYC, Intel Xeon).", "HSE06 single point, 3 runs (175 atoms): 608 to 1,364 s each on 16 vCPUs (AMD EPYC, Intel Xeon)."]}